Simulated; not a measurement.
{"formula": "Ba2Au5In3", "space_group": "Ibam", "property": "electric field gradients and quadrupole couplings", "method": {"name": "r²SCAN", "program": "dft", "known_error": "These runs use's own PAW data, which differ from the ground state's."}, "notes": ["The gradients are for atoms at rest. Vzz is the tensor's principal value of largest size. A coupling is the size of eQVzz/h, for the isotope's tabulated quadrupole moment Q (Stone, IAEA, INDC(NDS)-0833, 2021). A site's number counts its element's sites in the structure's order.", "Spin–orbit coupling is left out, which can move the gradients at and beside Au and In. In our tests it moved some heavy elements' by next to nothing, and Bi's in Bi₂Se₃ by over half.", "At Ba, In1 and In2, a coarser mesh of k-points may change the gradient by up to a quarter, or by 0.04 × 10²¹ V/m² where it is small."], "values": {"sites": {"Ba": {"Vzz_1e21_V_per_m2": 1.38, "asymmetry": 0.05, "isotope": "137Ba", "quadrupole_coupling_size_MHz": 7.85, "highest_NQR_line_MHz": 3.93}, "Au1": {"Vzz_1e21_V_per_m2": 23.6, "asymmetry": 0.09, "Vzz_axis": "along a", "isotope": "197Au", "quadrupole_coupling_size_MHz": 312, "highest_NQR_line_MHz": 156}, "Au2": {"Vzz_1e21_V_per_m2": 8.54, "asymmetry": 0.79, "Vzz_axis": "at 61° to its shortest bond (to In)", "isotope": "197Au", "quadrupole_coupling_size_MHz": 113, "highest_NQR_line_MHz": 62.0}, "Au3": {"Vzz_1e21_V_per_m2": 20.5, "asymmetry": 0.44, "Vzz_axis": "at 89° to its shortest bond (to In)", "isotope": "197Au", "quadrupole_coupling_size_MHz": 271, "highest_NQR_line_MHz": 140}, "In1": {"Vzz_1e21_V_per_m2": 6.3, "asymmetry": 0.04, "isotope": "115In", "quadrupole_coupling_size_MHz": 118, "highest_NQR_line_MHz": 19.6}, "In2": {"Vzz_1e21_V_per_m2": -3.96, "asymmetry": 0.37, "isotope": "115In", "quadrupole_coupling_size_MHz": 73.9, "highest_NQR_line_MHz": 12.2}}}, "structure": {"cell": {"a": 11.172, "b": 13.324, "c": 6.943}, "sites": [["Ba", "8j", 0.2298, 0.1303, 0], ["Au", "4a", 0, 0, 0.25], ["Au", "8g", 0, 0.2822, 0.25], ["Au", "8j", 0.1582, 0.3934, 0], ["In", "4b", 0.5, 0, 0.25], ["In", "8j", 0.0997, 0.8594, 0]], "relaxed_in": "r²SCAN", "starting_structure": "a calculated one from the Alexandria database"}, "ground_state": {"method": "r²SCAN", "program": "dft", "energy_above_hull_meV_per_atom": 24, "magnetic_order": "none"}, "notes_on_the_results": {"notes": ["By Löwdin's projections in the DFT code, Au1's d orbitals hold 9.67 electrons, and dxy + dx²−y² − (dxz + dyz)/2 − dz² is −0.04, with z along the axis of Vzz; Au2's d orbitals hold 9.71 electrons, and dxy + dx²−y² − (dxz + dyz)/2 − dz² is −0.01, with z along the axis of Vzz; Au3's d orbitals hold 9.69 electrons, and dxy + dx²−y² − (dxz + dyz)/2 − dz² is −0.02, with z along the axis of Vzz. These counts move charge from anions to cations, so they compare only between sites with like neighbours, and to about 0.03 electron. A positive imbalance makes Vzz more positive, but uneven p orbitals, which aren't counted, often outweigh it.", "The gradient at Au1, Au2 and Au3 is less sure than the known error says. Those of linear gold(I) were 11 to 38% too small, and those of square-planar gold(III) up to 1.9 mm/s off, most of all where the measured one is near zero."]}, "run_times": {"this_property": ["r²SCAN single point with electric field gradients (20 atoms, 360 k-points): 87 s on 16 vCPUs (Intel Xeon).", "r²SCAN single point with electric field gradients on a coarser k-mesh as a check (20 atoms, 192 k-points): 45 s on 4 vCPUs (Intel Xeon).", "r²SCAN single point (20 atoms, 192 k-points): 34 s on 16 vCPUs (Intel Xeon).", "Together these used 35 vCPU-minutes."]}}